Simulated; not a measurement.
{"fragment": "CH3C(CH3)CH3", "formula": "C4H9", "covered_by": "Si*, 18 in the cell, or 14.5 a nm²", "face": "tetragonal WSi₂(112)", "about": "Part of a network of reactions for the thermal atomic layer deposition of WSi2 on itself. The slab was cut from the crystal at rev-vdW-DF2's lattice (a = 3.226, c = 7.858 Å), and is 8.4 Å thick, with its lowest 57% of atoms held and Si outermost. In rev-vdW-DF2 it had the lowest surface energy of 19 endings of 9 low-index faces that aren't polar, each in its smallest cell, at chemical potentials midway between those of the film's equilibria with its two neighbouring solids. In rev-vdW-DF2's tests of this slab with Cl, CO and an adatom, a finer k-mesh than the energies' moved an energy of adsorption by up to 0.005 eV (0.3%), a wider cell (where the site was the same) by 0.04 eV (2.4%), and more held layers by 0.09 eV (5.5%), where the percentages are of those energies' mean size. Its outer atoms shift off their symmetric places, in patterns that lie within 0.02 eV a cell of one another. The film is taken to be this form of the crystal, though it may grow in another, or be amorphous.", "method": "Plane-wave PAW DFT in our DFT code. rev-vdW-DF2 made the structures and vibrations, from starts that learned potentials proposed, and r²SCAN+rVV10, optB88-vdW and RPBE are single points on those structures. optB88-vdW is close kin to rev-vdW-DF2, so their agreement shows little. RPBE has no dispersion, so it binds large fragments too weakly, to the slab and to each other. A star marks what is adsorbed. Energies are electronic, with no zero-point energy unless they say so. PET-MAD ran with D3 dispersion. The slab is W24Si60, with its lowest 48 atoms held, in a cell of 1.24 nm² by 27.5 Å, with a dipole correction. Its k-mesh is 2×2 shifted for structures and 3×3 for energies, which are extrapolated from a Gaussian smearing of 0.2 eV. Each energy had a search for lower electronic states. rev-vdW-DF2's also tested for a magnet, and the other methods have spin only where it found one. In a bond or a structure the slab's atoms are marked (s) and the layer's (l), and z is from the slab's highest atom under the layer alone. Atoms count as bonded within 1.22 times the sum of their covalent radii plus 0.1 Å, and hollows of different stacking aren't told apart. Wavenumbers are with the slab held still, so by the reduced mass the stretch of a bond to one of its atoms is too low, by up to about half where that atom is much the lighter. The layer is held still too, so the stretch of a heavy atom's bond to one of its light atoms can be several times too low. The layer serves as the surface. Its atoms stay near their places in the lowest arrangement found in which all touch the slab, and none of the slab's moves by over about 1.8 Å. Each energy is taken against that layer alone. Whatever the equation names is added to the whole layer. Whether such a layer would form, or last at a process's temperature, isn't tested here.", "the_layer_alone_in_rev-vdW-DF2": {"copies_by_their_bonds": {"Si to 1 Si": 7, "Si to 2 Si and 1 W": 6, "Si to 2 Si": 2, "Si to 1 Si and 1 W": 1, "Si to 3 Si and 1 W": 1, "Si to 3 Si": 1}, "contacts_of_bonding_length_between_copies": {"Si–Si": 27}, "it_rebuilds_the_face": "It moves atoms of the slab by up to about 1.4 Å."}, "known_errors": ["Against 9 binding energies of H, O and small molecules on Ru, Rh and Ir, derived from measurements, the mean absolute error was 0.33 eV (29% of the mean size) in rev-vdW-DF2, 0.49 (43%) in r²SCAN+rVV10, 0.33 (29%) in optB88-vdW and 0.29 (25%) in RPBE. In rev-vdW-DF2, all of them were too strong. RPBE's error is mostly that of NH₃ and two alkanes, which it binds too weakly or not at all. In rev-vdW-DF2, 7 differences between them of over 0.2 eV (0.61 on average) were 25% off, and 100% had the right sign. So rev-vdW-DF2 missed our pass mark (0.2 eV and 25%, with differences under 50% off and 85% right in sign). Trends between faces are barely tested. No measured case had a halogen, a precursor or a large ligand, or was on Mo or a compound.", "That check is of clean faces. Among spectators only two values were checked, water's binding among O on Ru and CO's barrier to burning among O on Rh (with 0.44 of a layer, against the measured 0.5), and the mean absolute error was 0.18 eV (20% of the mean size) in rev-vdW-DF2, 0.33 (37%) in r²SCAN+rVV10, 0.18 (21%) in optB88-vdW and 0.27 (30%) in RPBE. These are too few for a pass.", "A lower arrangement may exist. A fragment that is no step's reactant has seldom had such a start.", "Of 161 random states and tops on covered faces, a search twice as long from another seed found one lower by over 0.1 eV for 29 (18%), by 1.12 eV at most, and only a higher one for 25. It found one for 1 of the 2 that had none.", "In 14 random cases with no spin in the narrower cells, VASP's r²SCAN+rVV10 gave the saddles' heights over their two ends within 0.008 eV of this program's on average (1.0% of their mean size), and 0.04 eV at worst."], "search": "The learned potential PET-MAD relaxed 112 starts, and then 64 changes to the lowest. Another learned potential relaxed the lowest again, with more starts. DFT relaxed 5 of the proposed structures. The given state is from one that was taken from the path of a step.", "reaction": "4 CH4(g) → CH3C(CH3)CH3* + 3.5 H2(g)", "its_energy_eV": {"clean": {"rev-vdW-DF2": 1.21, "r²SCAN+rVV10": 1.42, "optB88-vdW": 1.15, "RPBE": 2.53}}, "in_rev-vdW-DF2": {"bonded": "C to 1 Si", "bonded_on_the_clean_face": "C to 1 Si", "bonds_to_the_slab_Å": {"C5–Si(l)": [1.93]}, "own_bonds_Å": {"C1–C5": 1.54, "C5–C6": 1.54, "C5–C10": 1.53}, "bader_charge_e": -0.59, "bader_charges_e": {"C1": 0.01, "C5": -0.58, "C6": 0.01, "C10": 0.02}, "work_function_eV": {"the_layer_alone": 4.77, "with_it": 4.32}}, "doubts": ["Some of these results are doubtful; see the notes after them."], "notes_on_the_results": {"doubts": ["CH3C(CH3)CH3* moves distant atoms of the slab or the layer by up to 0.45 Å, so its energy may include a change of the face itself.", "In rev-vdW-DF2 2 of 5 starts of CH3C(CH3)CH3* didn't stay as they were. The lowest of those moved an atom of the surface by 1.6 Å, 0.08 eV below the given state, which may be short-lived."]}, "run_times": ["a search for a fragment's layers with the learned potential PET-MAD (113 atoms): 3,032 s on 16 vCPUs (AMD EPYC).", "anneals by molecular dynamics, and relaxations with a learned potential, and not DFT (102 atoms): 103 s on one shared H100.", "relaxations with a learned potential, and not DFT, 2 runs (102 to 115 atoms): 2 to 8 s each on one shared H100.", "rev-vdW-DF2 relaxation of a slab in our DFT code, 10 runs (102 to 115 atoms): 54 to 223 s each on 16 vCPUs (AMD EPYC, Intel Xeon).", "rev-vdW-DF2 single point on a slab in our DFT code, with a search for lower electronic states, 4 runs (102 to 115 atoms): 28 to 300 s each on 16 vCPUs (AMD EPYC).", "a search for a fragment's poses with the learned potential PET-MAD (115 atoms): 688 s on 16 vCPUs (AMD EPYC).", "r²SCAN+rVV10 single point on a slab in our DFT code, with a search for lower electronic states, 2 runs (102 to 115 atoms): 154 to 436 s each on 16 vCPUs (AMD EPYC, Intel Xeon).", "optB88-vdW single point on a slab in our DFT code, with a search for lower electronic states, 2 runs (102 to 115 atoms): 45 to 108 s each on 16 vCPUs (AMD EPYC, Intel Xeon).", "RPBE single point on a slab in our DFT code, with a search for lower electronic states, 2 runs (102 to 115 atoms): 51 to 79 s each on 16 vCPUs (AMD EPYC, Intel Xeon).", "rev-vdW-DF2 force constants of an adsorbate by finite differences in our DFT code, 3 runs (115 atoms): 321 to 517 s each on 16 vCPUs (AMD EPYC)."]}